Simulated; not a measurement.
{"formula": "Zr4Fe3Ru", "space_group": "P4/mmm", "property": "plasma frequency and Fermi velocity", "method": {"name": "r²SCAN", "program": "The DFT code and BoltzTraP2 26.3.1", "known_error": "In our tests on 28 metals, its plasma frequencies missed the measured ones by 13% in the median and were mostly too high, most of all in the magnets Fe and FeSn, at 1.7 and 2.6 times the measured."}, "notes": ["BoltzTraP2 interpolated the bands from 1305 irreducible k-points. The sums over the Fermi surface are at 300 K, without spin–orbit coupling. The plasma frequency is Drude's, unscreened. All electrons are taken to have one mean free path λ, which isn't calculated. Correlations that make electrons heavier are left out.", "These are the figures of the magnetic order that is given, and can change much with that order.", "The remaining notes are on the crystal's structure and ground state.", "r²SCAN puts the magnetic metals Cr, Fe and Co too low in energy beside many of their compounds, so one that has been made can seem unstable, most of all where that element is among its competing phases.", "r²SCAN can give a metal moments that are too large, or that the real one lacks, and can choose the wrong order."], "values": {"plasma_frequency_eV": 3.1, "rms_fermi_velocity_1e5_m_per_s": 4.53, "resistivity_times_mean_free_path_1e-16_ohm_m2": 25.0, "lowest_plasma_frequency_eV": 2.3, "highest_plasma_frequency_eV": 3.43, "resistivity_times_mean_free_path_along_best_axis_1e-16_ohm_m2": 20.5, "resistivity_times_mean_free_path_along_worst_axis_1e-16_ohm_m2": 44.3}, "structure": {"cell": {"a": 3.22, "c": 12.712}, "sites": [["Zr", "2g", 0, 0, 0.1236], ["Zr", "2g", 0, 0, 0.3705], ["Fe", "1c", 0.5, 0.5, 0], ["Fe", "2h", 0.5, 0.5, 0.2479], ["Ru", "1d", 0.5, 0.5, 0.5]], "relaxed_in": "r²SCAN", "starting_structure": "a calculated one from the Alexandria database"}, "ground_state": {"method": "r²SCAN", "program": "dft", "energy_above_hull_meV_per_atom": 88, "magnetic_order": "antiferromagnetic"}, "notes_on_the_results": {"notes": ["The plasma frequency is 3.43 eV in the ab plane and 2.30 along c, with a root mean square of 3.10. On their own k-mesh, these sums have 0.30 states per eV and atom at the Fermi level.", "The resistivity times λ is 20.5 × 10⁻¹⁶ Ω m² in the ab plane and 44.3 along c, with a harmonic mean of 25.0."]}, "run_times": {"this_property": ["r²SCAN single point with band energies, 13 runs (16 atoms, 338 k-points, spin-polarised): from 33 s (bands at 49 k-points) to 85 s (bands at 326 k-points) on 16 vCPUs (AMD EPYC), summing to 16 min.", "BoltzTraP2, band interpolation and Boltzmann transport, 5 runs (16 atoms): from 9 s (26 bands, 49 irreducible k-points) to 27 s (28 bands, 1,305 irreducible k-points) on 4 vCPUs (AMD EPYC), summing to 73 s.", "Together these used 4.3 vCPU-hours."]}}